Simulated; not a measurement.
{"material": "amorphous Zn₇₁Ga₁₉Sn₁₀ oxide", "family": "amorphous oxide semiconductors", "design": {"base": "Zn", "second": "Sn", "second_percent": 10, "third": "Ga", "third_percent": 19, "fourth": null, "fourth_percent": 0}, "nominal_atomic_percent": {"Ga": 8.66, "O": 54.44, "Sn": 4.56, "Zn": 32.35}, "method": "One cell of this glass, which learned potentials quenched from the melt and DFT then relaxed. One cell's values scatter about the glass's. Springs kept the hot anions from pairing. So fast a quench leaves more disorder than a real glass has, and the composition may really crystallise or unmix. VASP then calculated the cells in r²SCAN+rVV10 at one k-point, without spin. A cell counts as relaxed if no force is over 0.15 eV/Å. A learned potential proposes how the ions follow a strain or a field, and directions in which it slides are pinned. That can leave one cell's modulus a fifth too high. The moduli are Voigt's averages, an upper bound. Neighbours are counted within 1.32 times the cation's usual distance to its three nearest anions, and their means are over the cations. The mean bond length averages each kind of bond's median. The formation energy is from the elements' crystals and molecules, whose runs had their own cutoff and k-meshes, with no correction. The electrons' responses are plain r²SCAN's. The spectrum is of independent electrons on a finer mesh, with the empty bands raised by HSE06's shift. Tauc's line is fitted where α is 30,000 to 200,000 per cm, and no gap is given where it ends well below the cells' lowest transitions. The index is at 633 nm, from ε∞ in a finite field, with that spectrum's dispersion.", "check_against_measurements": {"summary": "Against measurements on dense films and bulk glasses of oxides and oxynitrides, this method's mean error, and its root-mean-square error in a change, were: density 1% low and 5% (45 cases); Young's modulus 18% low and 21% (29 cases); index 1% high and 3% (34 cases); dielectric constant κ 3% low and 37% (76 cases); Tauc gap 13% low and 23% (31 cases, and 1 with no value). Over amorphous materials of all sorts, they were 1% high and 2% for 50 bond lengths, and 1% high and 13% for 53 coordination numbers. No formation energy or thermal conductivity was compared.", "properties": {"density": {"bar": "met", "least_change_taken_as_resolved": "12%"}, "Young's modulus": {"bar": "missed, with an error in a change of 21% (23% among films), against a bar of 11% and 64% for predicting no change", "least_change_taken_as_resolved": "26%"}, "refractive index": {"bar": "missed, with an error in a change of 4.1% among films, against a bar of 3.5% and 19% for predicting no change", "least_change_taken_as_resolved": "7%"}, "dielectric constant κ": {"bar": "missed, with an error in a change of 37% (45% among films), against a bar of 15% and 90% for predicting no change", "least_change_taken_as_resolved": "57%"}, "mean bond length": {"bar": "missed, with an error in a change of 2.7% among films, against a bar of 2% and 22% for predicting no change", "least_change_taken_as_resolved": "4%"}, "mean coordination number": {"bar": "missed, with an error in a change of 13% (15% among films), against a bar of 10% and 69% for predicting no change", "least_change_taken_as_resolved": "17%"}}}, "atoms_in_the_cell": {"Ga": 8, "O": 55, "Sn": 5, "Zn": 33}, "density_g_per_cm3": 5.526, "youngs_modulus_gpa": 96.343, "mean_coordination": 4.457, "mean_bond_length_angstrom": 1.983, "formation_energy_ev_per_atom": -1.665, "bulk_modulus_gpa": 101.122, "shear_modulus_gpa": 35.916, "failures": [], "structure_from_the_learned_potential": {"cubic_cell_side_angstrom": 10.822, "positions_angstrom": {"Ga": [[0.68, 2.879, 8.125], [2.368, 8.002, 5.221], [3.552, 9.224, 9.889], [9.292, 0.677, 7.091], [4.369, 9.528, 6.809], [5.871, 8.804, 1.153], [6.684, 4.957, 3.756], [0.015, 8.087, 2.413]], "O": [[6.257, 6.206, 5.081], [10.398, 10.206, 2.634], [7.338, 2.699, 10.774], [4.722, 3.648, 6.003], [9.747, 10.288, 10.452], [8.172, 8.05, 8.91], [2.8, 0.16, 2.81], [1.991, 4.541, 4.097], [7.706, 0.406, 8.126], [5.719, 6.326, 7.818], [9.663, 8.003, 3.966], [4.16, 9.376, 0.817], [1.027, 6.914, 6.099], [7.843, 1.166, 2.357], [3.897, 9.204, 4.866], [0.554, 7.282, 9.428], [10.037, 3.759, 1.637], [5.346, 2.245, 8.126], [6.59, 1.048, 5.434], [2.658, 8.693, 7.064], [9.371, 1.937, 5.74], [10.312, 4.842, 4.93], [9.104, 9.927, 6.136], [0.122, 0.947, 7.953], [3.651, 6.619, 4.954], [1.064, 10.701, 5.431], [0.388, 2.193, 3.429], [3.533, 0.447, 6.593], [1.214, 1.549, 0.512], [8.862, 6.32, 6.879], [4.72, 4.766, 10.196], [9.055, 8.102, 1.324], [7.403, 3.591, 4.799], [2.916, 5.364, 7.416], [7.858, 3.572, 7.617], [6.057, 8.751, 6.336], [1.28, 8.626, 0.966], [1.564, 8.372, 3.596], [2.434, 2.587, 8.877], [6.1, 7.162, 0.284], [7.016, 10.09, 0.395], [1.787, 4.817, 10.588], [7.942, 5.677, 2.635], [1.622, 2.842, 6.392], [5.155, 4.702, 2.777], [4.874, 9.679, 8.67], [2.089, 10.297, 9.46], [6.348, 8.542, 2.901], [10.267, 2.883, 9.608], [4.825, 1.346, 10.631], [0.137, 4.614, 7.651], [3.338, 6.645, 1.716], [0.316, 6.276, 1.833], [3.211, 7.386, 9.73], [8.913, 5.487, 10.176]], "Sn": [[4.704, 5.615, 6.314], [1.774, 6.68, 0.41], [1.317, 4.867, 5.964], [6.467, 2.721, 6.492], [1.007, 0.739, 2.326]], "Zn": [[0.412, 9.122, 10.088], [1.954, 7.131, 8.036], [5.052, 6.638, 9.52], [8.099, 9.834, 9.425], [5.435, 7.996, 4.505], [7.208, 10.218, 6.165], [1.726, 10.555, 7.378], [2.895, 8.962, 2.267], [9.949, 6.819, 5.401], [8.029, 7.21, 10.612], [9.865, 6.264, 8.578], [8.047, 1.731, 4.22], [2.902, 1.237, 10.271], [0.45, 1.755, 5.276], [8.786, 10.124, 1.433], [9.361, 5.585, 1.292], [2.956, 0.097, 4.719], [8.539, 2.701, 1.46], [10.372, 9.72, 4.699], [8.983, 4.325, 6.234], [7.288, 7.38, 7.292], [3.51, 2.336, 7.118], [0.272, 4.202, 3.235], [5.035, 5.644, 1.143], [8.012, 7.582, 2.966], [3.064, 4.43, 9.216], [6.385, 1.076, 0.954], [5.767, 0.538, 8.936], [0.554, 3.522, 0.287], [10.56, 1.039, 9.958], [8.447, 3.722, 9.455], [3.4, 5.472, 3.298], [5.593, 3.108, 9.96]]}}, "structure_relaxed_by_dft": {"cubic_cell_side_angstrom": 10.797, "positions_angstrom": {"Ga": [[0.68, 2.872, 8.116], [2.355, 8.001, 5.214], [3.534, 9.206, 9.865], [9.269, 0.676, 7.1], [4.365, 9.52, 6.786], [5.848, 8.789, 1.143], [6.669, 4.919, 3.731], [0.007, 8.068, 2.408]], "O": [[6.249, 6.189, 5.046], [10.368, 10.178, 2.633], [7.316, 2.679, 10.76], [4.711, 3.635, 5.977], [9.717, 10.264, 10.437], [8.161, 8.038, 8.868], [2.792, 0.174, 2.79], [1.997, 4.523, 4.087], [7.672, 0.417, 8.119], [5.72, 6.287, 7.795], [9.62, 7.982, 3.959], [4.141, 9.373, 0.817], [1.018, 6.902, 6.095], [7.839, 1.144, 2.353], [3.887, 9.2, 4.836], [0.548, 7.259, 9.415], [10.019, 3.749, 1.626], [5.329, 2.247, 8.116], [6.581, 1.025, 5.417], [2.657, 8.677, 7.055], [9.349, 1.935, 5.742], [10.297, 4.826, 4.918], [9.096, 9.892, 6.145], [0.129, 0.943, 7.953], [3.64, 6.617, 4.942], [1.071, 10.665, 5.422], [0.357, 2.181, 3.427], [3.536, 0.464, 6.571], [1.206, 1.552, 0.513], [8.835, 6.283, 6.854], [4.728, 4.768, 10.177], [9.039, 8.073, 1.315], [7.396, 3.566, 4.788], [2.919, 5.35, 7.389], [7.835, 3.559, 7.599], [6.039, 8.71, 6.315], [1.278, 8.611, 0.963], [1.545, 8.351, 3.591], [2.43, 2.587, 8.869], [6.093, 7.145, 0.277], [6.994, 10.073, 0.381], [1.82, 4.807, 10.585], [7.915, 5.649, 2.599], [1.619, 2.839, 6.376], [5.129, 4.666, 2.761], [4.87, 9.653, 8.651], [2.07, 10.278, 9.435], [6.335, 8.545, 2.895], [10.23, 2.885, 9.593], [4.801, 1.35, 10.619], [0.152, 4.615, 7.649], [3.347, 6.668, 1.72], [0.33, 6.247, 1.84], [3.202, 7.362, 9.705], [8.878, 5.474, 10.15]], "Sn": [[4.703, 5.601, 6.285], [1.779, 6.672, 0.412], [1.32, 4.859, 5.949], [6.448, 2.695, 6.478], [0.994, 0.74, 2.318]], "Zn": [[0.4, 9.104, 10.059], [1.94, 7.112, 8.014], [5.049, 6.637, 9.484], [8.07, 9.815, 9.409], [5.41, 7.977, 4.48], [7.196, 10.174, 6.159], [1.724, 10.54, 7.369], [2.897, 8.94, 2.278], [9.922, 6.8, 5.389], [8.02, 7.203, 10.57], [9.849, 6.227, 8.548], [8.053, 1.707, 4.21], [2.889, 1.238, 10.261], [0.454, 1.74, 5.271], [8.752, 10.11, 1.443], [9.351, 5.573, 1.276], [2.962, 0.125, 4.695], [8.524, 2.695, 1.46], [10.347, 9.691, 4.692], [8.953, 4.297, 6.202], [7.279, 7.356, 7.262], [3.499, 2.35, 7.101], [0.267, 4.201, 3.219], [5.037, 5.642, 1.142], [7.98, 7.554, 2.956], [3.078, 4.43, 9.19], [6.356, 1.073, 0.965], [5.747, 0.539, 8.937], [0.563, 3.529, 0.279], [10.522, 1.046, 9.959], [8.409, 3.711, 9.432], [3.389, 5.473, 3.28], [5.58, 3.108, 9.939]]}}, "run_times": ["melt and quench on the learned potential PET-MAD-S 1.6 (with VASP's single points, to correct its pressure), 6 runs (99 to 103 atoms): 2,435 to 4,772 s each on 16 vCPUs (AMD EPYC, Intel Xeon).", "r²SCAN+rVV10 relaxation in VASP, 6 runs (99 to 103 atoms): 875 to 3,834 s each on 16 vCPUs (AMD EPYC).", "r²SCAN response to a field in VASP, 4 runs (99 to 103 atoms): 2,355 to 3,994 s each on 16 vCPUs (AMD EPYC).", "r²SCAN+rVV10 force constants in VASP, 4 runs (99 to 103 atoms): 2,336 to 2,729 s each on 16 vCPUs (AMD EPYC).", "r²SCAN+rVV10 elastic constants in VASP, 6 runs (99 to 103 atoms): 2,748 to 7,048 s each on 16 vCPUs (AMD EPYC, Intel Xeon).", "HSE06 levels in VASP, 4 runs (99 to 103 atoms): 315 to 588 s each on 16 vCPUs (AMD EPYC).", "r²SCAN optical spectrum in VASP, 4 runs (99 to 103 atoms): 1,930 to 3,170 s each on 16 vCPUs (AMD EPYC)."]}